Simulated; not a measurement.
{"formula": "ZnInGaO4", "space_group": "Cmcm", "property": "vacancy", "of": {"defect": "Zn vacancy", "ends_as": "another defect, in which one Ga atom has moved into the empty site", "charge": 0}, "method": {"name": "r²SCAN supercell, relaxed in a fixed cell", "program": "dft", "known_error": "In 25 pure metals the vacancy's energy was 0.3 eV from the measured one on average and up to 1.1 eV off, and five vacancies other than O's in compounds with a gap were 0.2 to 1.1 eV too low; no alloy or metallic compound was checked, and of magnetic compounds only two oxides, whose O vacancies were 0.3 and 0.9 eV too high."}, "notes": ["It is in a supercell of 112 atoms that repeats every 11.6 Å.", "In the compound the chemical potential of Zn is at most its element's, and wherever it is lower, the vacancy costs less by as much.", "Only the neutral defect was calculated, though in a crystal with a gap a charged one may cost less.", "The remaining notes are on the crystal's structure and ground state.", "The gap of an oxide of Zn, Cd, In or tetravalent Sn in r²SCAN is often half the real one."], "caution": "Some of these results are doubtful; see the notes after them.", "structure": {"cell": {"a": 5.797, "b": 8.96, "c": 6.419}, "sites": [["Zn", "4c", 0, 0.3383, 0.25], ["In", "4a", 0, 0, 0], ["Ga", "4c", 0, 0.6536, 0.25], ["O", "8f", 0, 0.2367, 0.5119], ["O", "8g", 0.2389, 0.5086, 0.25]], "relaxed_in": "r²SCAN", "starting_structure": "a calculated one from the Alexandria database"}, "values": {"formation_energy_with_its_atom_put_in_its_element_eV": 5.55, "the_same_with_no_atom_moved_eV": 6.59, "element_as": "hcp Zn (space group P6_3/mmc)", "change_of_net_moment_muB": null}, "ground_state": {"method": "r²SCAN", "program": "dft", "energy_above_hull_meV_per_atom": 62, "magnetic_order": "none"}, "notes_on_the_results": {"notes": ["Relaxing moves the nearest atoms: 4 O by between 0.20 Å inwards and 0.03 Å outwards. One Ga atom has left its own site and ends in the empty one. The distances that shorten by 0.4 Å or more, to under 3.6 Å, are 2 Ga–O from 4.10 to 1.89 Å, 4 O–Zn from 3.35 to 2.09 Å, 4 In–Zn from 3.62 to 3.16 Å, 2 O–Zn from 3.32 to 2.33 Å, 1 Zn–Zn from 5.80 to 3.12 Å, 2 Ga–Ga from 4.23 to 3.17 Å and 10 more, which may include new bonds. Further out, 2 Zn and 1 Ga move by 1.5 to 2.5 Å.", "It has a moment of 0.76 μB. This cell's electrons don't divide between the spins in whole numbers, as a lone defect's would, so its moment is unsure. The crystal's gap in r²SCAN is 1.59 eV, and the vacancy leaves 1.0 empty states in it, about 0.5 eV above the valence band, and 1.0 holes in the valence band or near it. Electrons or holes crowd the band of so small a cell, and an estimate of that, 0.03 eV, has been taken off the energy.", "Many real oxides, nitrides and halides trap a hole on one or two anions beside a cation's vacancy, and a functional without exact exchange tends to spread it. So such a vacancy's empty levels may lie much deeper in the gap, and nothing here shows that it is a shallow acceptor.", "A learned potential (PET-OMat) gave DFT its first guess, and found no other low minimum by pushing the atoms around this vacancy. Three further starting structures for DFT had a new bond between two of the vacancy's anions. Those gave no clearly lower form. The potential also relaxed nearby atoms of other elements into the empty site. Only its lowest result was a further starting structure for DFT, with one Ga moved in from 2.8 Å away. That led to the lowest form. No run began with a new bond between the anions around the site that the Ga left, which might lower the form with the moved Ga. A form with the site still empty could persist behind a barrier, which wasn't calculated. Such a search can miss a still lower form. Also relaxed: the same site from its first guess, 0.24 eV higher (its largest move is O's 0.20 Å); the same site from a starting structure with bonded anions, 1.77 eV higher (its largest move is O's 1.20 Å and its shortest new contact is O–O at 1.50 Å); the same site from a starting structure with bonded anions, 3.31 eV higher (its largest move is O's 0.59 Å, its shortest new contact is O–O at 1.60 Å and its highest filled level lies about 0.4 eV above the valence band); the same site from a starting structure with bonded anions, 3.55 eV higher. Part of that comparison is only on the relaxation's coarser k-points.", "The remaining notes are on the crystal's structure and ground state.", "Another structure of this formula, one from the Materials Project in space group R3m, lies 40 meV per atom below the crystal."]}, "run_times": {"this_property": ["The learned potential PET-OMat, relaxations of a supercell with a vacancy (111 atoms, 1 defect position): 2.0 min on 16 vCPUs (AMD EPYC).", "r²SCAN relaxation in a fixed cell, 5 runs (111 atoms, 8 k-points): from 41 s (5 steps) to 3.0 min (spin-polarised, 9 steps) on 16 vCPUs (AMD EPYC), summing to 7.1 min.", "r²SCAN single point, 11 runs (111 atoms, spin-polarised): from 42 s to 76 s (both of those: 8 k-points) on 16 vCPUs (AMD EPYC), summing to 11 min.", "r²SCAN single point, 2 runs (14 atoms): 9 s (64 k-points) and 12 s (128 k-points) on 4 vCPUs (AMD EPYC).", "r²SCAN relaxation in a fixed cell, 2 runs (8 k-points): 6.7 min (112 atoms, 11 steps) and 9.5 min (111 atoms, 6 steps) on 4 vCPUs (Intel Xeon).", "r²SCAN relaxation in a fixed cell (111 atoms, 8 k-points, spin-polarised, 5 steps): 3.9 min on 16 vCPUs (Intel Xeon).", "r²SCAN single point, 7 runs (111 atoms, spin-polarised): from 5.4 min to 14 min (both of those: 8 k-points) on 4 vCPUs (Intel Xeon), summing to 71 min.", "Together these used 12 vCPU-hours.", "Its runs, timed or not, include those on the perfect crystal, but not any shared ones behind its element's energy.", "Besides those, the learned potential PET-OMat, relaxations with an atom of another element moved into the empty site: 22 min on 16 vCPUs (AMD EPYC), for 64 vacancies at once."]}}